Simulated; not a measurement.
{"formula": "Sc5IrAl4", "space_group": "P4/mmm", "property": "Bader charges", "method": {"name": "r²SCAN, with Bader's analysis of the density", "program": "our DFT code", "known_error": "In our tests on over 100 crystals, our DFT code's and VASP's mean charges of an element differed by 0.01 e in the median, and by about 0.3 e at most, in perchlorates, where our DFT code's match a calculation with all the electrons."}, "notes": ["Sites are numbered by element in the order of the structure's list, and are given only where an element's atoms differ by 0.05 e or more.", "A Bader charge is not an oxidation state: in a salt it's usually smaller, and in an alloy it also counts how the atoms share the space.", "Our own script averages the atoms' charges, and gives any maximum of the density on a bond between two like atoms of a non-metal or metalloid to those atoms.", "Electrons between the atoms, as in an electride, count as an atom's unless the density has a maximum there.", "The values leave out spin–orbit coupling."], "structure": {"cell": {"a": 3.343, "c": 16.659}, "sites": [["Sc", "1a", 0, 0, 0], ["Sc", "2g", 0, 0, 0.2056], ["Sc", "2g", 0, 0, 0.4097], ["Ir", "1d", 0.5, 0.5, 0.5], ["Al", "2h", 0.5, 0.5, 0.1028], ["Al", "2h", 0.5, 0.5, 0.3078]], "relaxed_in": "r²SCAN", "starting_structure": "a calculated one from the Alexandria database"}, "values": {"mean_charges_e": {"Sc": 1.37, "Ir": -2.12, "Al": -1.18}, "charges_of_unlike_sites_e": {"Sc1": 1.28, "Sc2": 1.28, "Sc3": 1.5, "Al1": -1.28, "Al2": -1.08}, "mean_basin_volumes_Å3": {"Sc": 11.9, "Ir": 27.1, "Al": 24.9}}, "ground_state": {"method": "r²SCAN", "program": "our DFT code", "energy_above_hull_meV_per_atom": 42, "magnetic_order": "none"}, "run_times": {"this_property": ["Our DFT code, r²SCAN single point with Bader charges (10 atoms, 484 k-points): 21 s on 4 vCPUs (AMD EPYC)."]}}